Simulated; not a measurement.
{"formula": "AlAs", "space_group": "F-43m", "property": "a dopant's or impurity's charge states, levels and formation energy", "of": {"defect": "Ge on As's site"}, "series": ["Guests on As's site in AlAs (F-43m)", "Ge on As's site in different crystals"], "results": {"r²SCAN": {"method": {"name": "r²SCAN supercell at one k-point, searched from several starting structures in PBEsol, corrected for its size, and set against HSE06's band edges, with the energies of the states that are stable or nearly so from a larger supercell of 128 atoms", "program": "VASP 6.6.1 for the supercells and the alignment of the band edges, and our DFT code for the host's permittivities, gap in HSE06 and competing phases, with our own scripts for the search, the relaxations and the size correction", "known_error": "As it's run here, 23 levels of single acceptors were 0.20 eV from measured ones on average, or 48% of their mean depth, and mostly too deep. It gave no value for 1 more, which may be the harder ones. The tests of the method as it's run here weren't blind: the calculation, and our rules for which values count, were refined after results on those cases had been seen, though nothing was fitted to them. With earlier builds and no larger supercell, a blind test missed our pass mark on 15 acceptors, whose depths were 0.20 eV from measured ones on average (75% of the mean depth), and mostly too large. Localised holes have come out as much as 0.8 eV too deep, which for Zn in Ga₂O₃ was 108% of the measured depth. Formation energies were checked only for 8 interstitial 3d metals in Si, and were 0.43 eV (16%) from measured ones on average, and mostly too low.", "formation_energies": "They are VASP's, all lowered by 0.03 eV, which is our DFT code's difference from it on single points at a charge of −1, each with its own elements. That is because VASP's PAW files here are lighter."}, "values": {"host_band_gap_in_HSE06_eV": 2.09, "stable_charges": [1, 0, -1], "transition_levels": [{"charges": "+1/0", "above_valence_band_eV": null, "below_conduction_band_eV": null}, {"charges": "0/-1", "rests_on": "the carrier's orbital in the distorted cell without it, which avoids self-interaction", "above_valence_band_eV": 0.63, "below_conduction_band_eV": 1.46, "kind": "hole localised at the defect"}], "formation_energy_with_fermi_level_at_valence_band_top_eV": {"+1": 0.9, "0": 0.99, "-1": 1.62}, "formation_energy_with_fermi_level_in_mid_gap_eV": 0.57, "growth_for_these_energies": {"favours_the_defect": "most", "chemical_potentials_from_elements_at_0_K_eV": {"Ge": 0.0, "As": -1.25}, "in_equilibrium_with": ["elemental Al", "elemental Ge"]}, "unpaired_electrons": {"+1": 2, "0": 1, "-1": 0}}, "bader_charges": {"method": "Bader's partition of r²SCAN's density in our DFT code, on VASP's structures and spins, in units of e. They are usually much smaller than formal charges.", "by_the_cell's_charge": {"+1": {"guest": -1.73, "atom_that_it_replaces": -2.11, "nearest_neighbours": [{"element": "Al", "count": 4, "mean_charge": 2.01, "in_the_perfect_crystal": 2.11}]}, "−1": {"guest": -2.4, "atom_that_it_replaces": -2.11, "nearest_neighbours": [{"element": "Al", "count": 4, "mean_charge": 2.05, "in_the_perfect_crystal": 2.11}]}}}, "second_code": {"method": "Our DFT code repeated the stable states in r²SCAN as single points on VASP's structures and spins, with its own PAW files and its own energies of the elements. It then searched each for a lower electronic state, with the spin free and the atoms held. The structures, the band edges, any change in a larger supercell and any hydrogen-like estimate are taken from the first calculation, so those aren't checked. For a localised carrier only the closed shell at its structure was repeated, since its energy is taken from that.", "levels_above_valence_band": {"(0/−1)": {"VASP_eV": 0.63, "dft_eV": 0.61, "difference_as_percent_of_the_gap": -0.8}}, "formation_energy_from_the_elements_in_mid_gap": {"VASP_eV": 1.85, "dft_eV": 1.82, "difference_as_percent": -1.4}, "search_by_charge": {"+1": "It found no state more than 0.05 eV lower.", "−1": "It found no state more than 0.05 eV lower."}}}, "HSE06": {"method": {"name": "HSE06 supercell at one k-point, with the atoms relaxed from where r²SCAN left them after a search in PBEsol, and corrected for its size, with r²SCAN's changes of energy in a larger supercell of 128 atoms", "program": "Our DFT code, after the semilocal runs in VASP 6.6.1, with our own scripts for the search, the relaxations and the size correction", "known_error": "As it's run here, 22 levels of single acceptors were 0.12 eV from measured ones on average, or 29% of their mean depth. It gave no value for 2 more, which may be the harder ones. The tests of the method as it's run here weren't blind: the calculation, and our rules for which values count, were refined after results on those cases had been seen, though nothing was fitted to them. It usually binds a localised hole less deeply than the study in r²SCAN does."}, "values": {"host_band_gap_eV": 2.09, "stable_charges": [1, 0, -1], "transition_levels": [{"charges": "+1/0", "above_valence_band_eV": 0.08, "below_conduction_band_eV": 2.0}, {"charges": "0/-1", "above_valence_band_eV": 0.45, "below_conduction_band_eV": 1.64}], "capture_of_a_carrier": {"charge_before": 0, "captures": "electron", "zero_phonon_line_eV": 1.64, "relaxation_energy_eV": 0.34, "mean_phonon_energy_meV": 40, "huang_rhys_factor": 8.5, "classical_barrier_to_nonradiative_capture_eV": 1.27, "emission_peak_if_radiative_eV": 1.31, "emission_width_at_300_K_eV": 0.34}}}, "DD-RSH-CAM": {"method": {"name": "DD-RSH-CAM supercell at one k-point, with the atoms relaxed from where r²SCAN left them after a search in PBEsol, and corrected for its size, with r²SCAN's changes of energy in a larger supercell of 128 atoms", "program": "Our DFT code, after the semilocal runs in VASP 6.6.1, with our own scripts for the search, the relaxations and the size correction", "known_error": "As it's run here, 20 levels of single acceptors were 0.53 eV from measured ones on average, or 122% of their mean depth, and mostly too deep. We count that as a miss. It gave no value for 4 more, which may be the harder ones. The tests of the method as it's run here weren't blind: the calculation, and our rules for which values count, were refined after results on those cases had been seen, though nothing was fitted to them. Localised holes have come out over 1 eV too deep, which for Li in MgO is over 150% of the measured depth."}, "values": {"host_band_gap_eV": 2.23, "stable_charges": [1, 0, -1], "transition_levels": [{"charges": "+1/0", "above_valence_band_eV": 0.19, "below_conduction_band_eV": 2.04}, {"charges": "0/-1", "above_valence_band_eV": 0.56, "below_conduction_band_eV": 1.68}], "capture_of_a_carrier": {"charge_before": 0, "captures": "electron", "zero_phonon_line_eV": 1.68, "relaxation_energy_eV": 0.33, "mean_phonon_energy_meV": 40, "huang_rhys_factor": 8.3, "classical_barrier_to_nonradiative_capture_eV": 1.38, "emission_peak_if_radiative_eV": 1.35, "emission_width_at_300_K_eV": 0.34}}}}, "formation_energy_from_the_elements_in_mid_gap": {"about": "The guest comes from its element at 0 K, and any atom that it replaces returns to its own, so no compound limits their chemical potentials. The Fermi level is in the middle of HSE06's gap, and each method has its own lowest charge there. The elements have r²SCAN's structures and magnetic orders in each method, but for weak moments and moves worth under 0.05 eV, and any change that r²SCAN found in a larger supercell is added in each. Unless it's noted otherwise, the r²SCAN and rev-vdW-DF2 values are VASP's, shifted by our DFT code's difference from it on single points in r²SCAN. The HSE06 value comes from the same code and supercells as its levels, with no dispersion forces. The rev-vdW-DF2 value comes from single points in VASP on r²SCAN's structures and spins, at each charge within 0.5 eV of the lowest in r²SCAN. HSE06's and rev-vdW-DF2's formation energies haven't been checked against measurements.", "r²SCAN": {"program": "VASP, shifted towards our DFT code", "charge": -1, "energy_eV": 1.82}, "HSE06": {"program": "our DFT code", "charge": -1, "energy_eV": 1.81, "by_charge_with_fermi_level_at_valence_band_top_eV": {"+1": 2.32, "0": 2.41, "−1": 2.86}}, "rev-vdW-DF2": {"program": "VASP, shifted towards our DFT code", "charge": -1, "energy_eV": 1.62}, "agreement": {"on_the_sign": "they agree", "spread_eV": 0.2, "spread_as_percent_of_the_mean_size": 11}}, "explaining_quantities": {"about": "These are for the first supercell, and the charges that came out stable, except those whose energy is only an estimate. Each functional relaxes from the last one's structure, and stops once it's predicted to gain under 8 meV more (16 in r²SCAN, after its first step), so distances may be a few hundredths of an Å off its own minimum, or still the last one's. One k-point can split bonds that should be equal, by as much as 6% for a soft centre in a narrow gap, and so a splitting of that size doesn't show a real distortion. A guest's move off its site may be false too. Orbitals are Kohn–Sham ones at the supercell's one k-point, which misses the band edges, and count from that functional's own valence-band top with no correction for the cell's charge, so they aren't transition levels. The nearest atoms needn't all be bonded.", "host_band_edges_on_r²SCAN's_structure_with_the_mean_potentials_aligned": {"r²SCAN": {"valence_band_top_eV": 0.0, "conduction_band_bottom_eV": 1.81}, "HSE06": {"valence_band_top_eV": -0.24, "conduction_band_bottom_eV": 1.85}}, "host_static_permittivity_in_r²SCAN_principal_values": [10.2, 10.2, 10.2], "r²SCAN": {"moments_and_shares": "within VASP's atomic spheres", "nearest_atoms_of_the_replaced_atom_Å": {"Al": [2.46, 2.46, 2.46, 2.46]}, "by_charge": {"+1": {"no_atom_moved_in_this_functional": true, "nearest_atoms_Å": {"Al": [2.46, 2.5, 2.55, 2.55]}, "guest_off_its_site_Å": 0.06, "largest_move_of_a_host_atom_Å": 0.1, "the_cell's_moment_μB": 2, "moment_on_the_guest_μB": 0.35, "highest_filled_orbital": {"eV": -0.02, "percent_on_the_guest": 9}, "lowest_empty_orbital": {"eV": 0.09, "percent_on_the_guest": 36}}, "0": {"nearest_atoms_Å": {"Al": [2.43, 2.44, 2.52, 2.52]}, "guest_off_its_site_Å": 0.08, "largest_move_of_a_host_atom_Å": 0.09, "percent_of_the_trapped_carrier_on_the_guest": 36}, "-1": {"no_atom_moved_in_this_functional": true, "nearest_atoms_Å": {"Al": [2.41, 2.41, 2.41, 2.41]}, "guest_off_its_site_Å": 0.02, "largest_move_of_a_host_atom_Å": 0.06, "the_cell's_moment_μB": 0, "highest_filled_orbital": {"eV": 0.24, "percent_on_the_guest": 25}, "lowest_empty_orbital": {"eV": 2.39, "percent_on_the_guest": 1}}}}, "HSE06": {"moments_and_shares": "Hirshfeld's and Voronoi's, in our DFT code", "nearest_atoms_of_the_replaced_atom_Å": {"Al": [2.46, 2.46, 2.46, 2.46]}, "by_charge": {"+1": {"nearest_atoms_Å": {"Al": [2.48, 2.54, 2.61, 2.61]}, "guest_off_its_site_Å": 0.09, "largest_move_of_a_host_atom_Å": 0.12, "the_cell's_moment_μB": 2, "moment_on_the_guest_μB": 0.67, "highest_filled_orbital": {"eV": -0.08, "percent_on_the_guest": 7}, "lowest_empty_orbital": {"eV": 0.48, "percent_on_the_guest": 31}}, "0": {"nearest_atoms_Å": {"Al": [2.44, 2.44, 2.52, 2.53]}, "guest_off_its_site_Å": 0.08, "largest_move_of_a_host_atom_Å": 0.09, "the_cell's_moment_μB": 1, "moment_on_the_guest_μB": 0.32, "highest_filled_orbital": {"eV": 0.0, "percent_on_the_guest": 11}, "lowest_empty_orbital": {"eV": 0.81, "percent_on_the_guest": 28}}, "-1": {"no_atom_moved_in_this_functional": true, "nearest_atoms_Å": {"Al": [2.41, 2.41, 2.41, 2.41]}, "guest_off_its_site_Å": 0.02, "largest_move_of_a_host_atom_Å": 0.06, "the_cell's_moment_μB": 0, "highest_filled_orbital": {"eV": 0.17, "percent_on_the_guest": 18}, "lowest_empty_orbital": {"eV": 2.7, "percent_on_the_guest": 1}}}}, "DD-RSH-CAM": {"moments_and_shares": "Hirshfeld's and Voronoi's, in our DFT code", "nearest_atoms_of_the_replaced_atom_Å": {"Al": [2.46, 2.46, 2.46, 2.46]}, "by_charge": {"+1": {"nearest_atoms_Å": {"Al": [2.48, 2.54, 2.61, 2.61]}, "guest_off_its_site_Å": 0.08, "largest_move_of_a_host_atom_Å": 0.12, "the_cell's_moment_μB": 2, "moment_on_the_guest_μB": 0.66, "highest_filled_orbital": {"eV": -0.08, "percent_on_the_guest": 8}, "lowest_empty_orbital": {"eV": 0.66, "percent_on_the_guest": 30}}, "0": {"nearest_atoms_Å": {"Al": [2.44, 2.44, 2.53, 2.53]}, "guest_off_its_site_Å": 0.08, "largest_move_of_a_host_atom_Å": 0.09, "the_cell's_moment_μB": 1, "moment_on_the_guest_μB": 0.32, "highest_filled_orbital": {"eV": 0.01, "percent_on_the_guest": 12}, "lowest_empty_orbital": {"eV": 0.99, "percent_on_the_guest": 28}}, "-1": {"no_atom_moved_in_this_functional": true, "nearest_atoms_Å": {"Al": [2.41, 2.41, 2.41, 2.41]}, "guest_off_its_site_Å": 0.02, "largest_move_of_a_host_atom_Å": 0.06, "the_cell's_moment_μB": 0, "highest_filled_orbital": {"eV": 0.18, "percent_on_the_guest": 18}, "lowest_empty_orbital": {"eV": 2.83, "percent_on_the_guest": 1}}}}}, "structure": {"host": {"relaxed_in": "r²SCAN", "relaxed_by": "our DFT code", "cell": {"a": 5.679}, "sites": [["Al", "4a", 0, 0, 0], ["As", "4c", 0.25, 0.25, 0.25]], "starting_structure": "a measured one from the Crystallography Open Database"}, "defect_in_r²SCAN": {"supercell_vectors_Å": [[-8.518, 0.0, 8.518], [0.0, 8.518, 8.518], [-8.518, 8.518, 0.0]], "the_16_nearest_atoms_from_the_guest_by_charge_Å": {"+1": [["Al", 1.45, -1.35, 1.46], ["Al", -1.49, -1.33, -1.51], ["Al", -1.5, 1.49, 1.43], ["Al", 1.43, 1.49, -1.5], ["As", 2.82, -2.79, -0.01], ["As", -0.01, -2.79, 2.82], ["As", -2.85, -2.78, -0.02], ["As", -0.02, -2.78, -2.86], ["As", 0.0, 2.87, 2.82], ["As", 2.82, 2.87, -0.01], ["As", -2.87, 0.01, 2.83], ["As", 2.83, 0.01, -2.88], ["As", 2.86, 0.06, 2.85], ["As", -2.87, 2.88, -0.04], ["As", -0.04, 2.88, -2.87], ["As", -2.9, 0.07, -2.9]], "0": [["Al", -1.43, -1.35, -1.44], ["Al", 1.43, -1.35, 1.44], ["Al", -1.39, 1.58, 1.39], ["Al", 1.38, 1.58, -1.39], ["As", 2.84, -2.78, 0.0], ["As", 0.0, -2.78, 2.84], ["As", -2.85, -2.78, -0.01], ["As", -2.81, 0.09, 2.81], ["As", 0.0, -2.78, -2.85], ["As", 2.81, 0.09, -2.82], ["As", 2.85, 0.08, 2.85], ["As", -2.85, 0.07, -2.86], ["As", 2.84, 2.94, 0.02], ["As", 0.02, 2.94, 2.84], ["As", -2.85, 2.94, -0.02], ["As", -0.02, 2.94, -2.85]], "-1": [["Al", -1.38, -1.41, -1.38], ["Al", 1.4, 1.37, -1.4], ["Al", 1.38, -1.41, 1.39], ["Al", -1.4, 1.37, 1.4], ["As", 0.02, 2.82, -2.84], ["As", -2.84, 2.82, 0.02], ["As", 2.84, 2.83, -0.01], ["As", -2.84, -0.04, -2.83], ["As", -0.02, 2.82, 2.84], ["As", 2.83, -0.03, 2.84], ["As", 2.84, -2.85, 0.01], ["As", -0.01, -2.85, -2.84], ["As", 2.85, -0.01, -2.85], ["As", 0.01, -2.86, 2.84], ["As", -2.85, -0.01, 2.85], ["As", -2.84, -2.86, -0.01]]}}}, "notes": {"on all the methods": ["Charges from +3 to −1 were calculated, in a supercell of 54 atoms whose images lie 12.0 Å apart. There, at one mean-value k-point, away from Γ, VASP relaxed 30 defect structures with PBEsol, and then, with r²SCAN, the best at each charge that the defect held. A relaxation stops, often at its first step in the second functional, once it is predicted to gain under 4 meV more in the first or 8 meV in the second (16 after its first step), and that gain is counted. One that runs out of steps may have up to 50 meV left. The size correction (after Kumagai and Oba) uses a static permittivity of 10.3. Of the structures in PBEsol, 16 began from random distortions, at charges of +2, +1, 0 and −1. Where PBEsol left other forms near the best there, the lowest few were relaxed in r²SCAN too. That stage found no clearly lower state that is counted.", "Only the nearest neighbours are listed, so longer bonds may be left out.", "Every value leaves out spin–orbit coupling, which in r²SCAN narrows the host's gap by 0.09 eV (5%).", "The host was relaxed with its symmetry kept. On a coarser k-mesh that both codes took, VASP's gap with the supercell's PAW files differs from our DFT code's in HSE06 by +0.011 eV (+0.5%), and in DD-RSH-CAM by +0.055 eV (+2.5%). The conduction-band bottom is set by our DFT code's gap, so depths below it from VASP's cells would change by as much against VASP's own.", "DD-RSH-CAM's share of exact exchange comes from the electronic permittivity in r²SCAN, and wasn't made self-consistent. Fitted to the screening in the random-phase approximation on r²SCAN's bands, its inverse range is 1.19 Å⁻¹.", "The search can still miss a lower structure. In 91 settled defects of a random sample, twelve further random starting structures at each charge that they held lowered the least energy at some Fermi level by over 0.1 eV in 11, in r²SCAN's first supercell. The median of those falls was 0.4 eV (17% of the gap), and the largest 1.9 eV. Counting unstable charges too, 27 of 424 states fell by over 0.1 eV. This record's values include no such further random structures.", "To scale any error here, 0.1 eV is 4.8% of this crystal's gap in HSE06. The tests and other runs of ours that the methods' notes cite mostly used earlier builds of the programs."], "on r²SCAN": ["Aligned by the mean electrostatic potential, HSE06's valence-band top lies 0.24 eV below r²SCAN's, and its conduction-band bottom 0.05 eV above r²SCAN's, whose gap is 1.81 eV with the supercell's settings. Unless it is said below, a deep level stays put while those edges move, so its depth changes by that edge's shift.", "With r²SCAN, VASP also relaxed the states that are stable or nearly so in a larger supercell, of 128 atoms whose images lie 16.1 Å apart, and corrected them likewise. That changed their energies by +0.03 eV at +1, +0.08 eV at 0, +0.13 eV at 0 with the hole trapped and −0.01 eV at −1. The results include those changes, while the structures are the first cell's. Any other charge takes the change of the nearest one that was repeated without a trapped carrier. Counting from the valence-band top, the first cell alone gave (0/−1) at 0.76 eV. A still larger cell might move (0/−1) by up to as much again, either way.", "The level (+1/0) isn't settled, since if the localised hole comes out too deep, it comes out too near the valence band. The crossing (+1/−1) doesn't depend on that, and lies 0.36 eV above the valence-band top. At the level (0/−1) the hole is localised on a single Ge (one with 4 Al neighbours). Its energy is taken from the orbital that it empties, in the distorted cell with that orbital filled, since r²SCAN would spread it out, and moves with the valence-band top from r²SCAN to HSE06.", "At a charge of −1, it has 4 Al at 2.41 Å, where As had 4 Al at 2.46 Å. At a charge of +1, with two unpaired electrons and 33% of the atoms' spin on one Ge, it has 4 Al at 2.46 to 2.55 Å, where As had 4 Al at 2.46 Å. At a charge of 0 the defect has the localised hole. 36% of its orbital is on one Ge, with 25% in all on two As and 13% in all on two Al nearby. The Ge's 4 bonds to Al, of 2.41 Å, lengthen by between 0.02 and 0.11 Å.", "The following capture's numbers are only for information, and aren't settled, since the carrier is loosely trapped, and in an earlier test in GaN such a one's emission came out 0.8 eV too low, or 23% of its gap. At a charge of 0 the defect can capture an electron from the conduction-band bottom, which frees 1.46 eV. The atoms then move, by 1.9 amu^½ Å in mass-weighted distance, and give 0.27 eV to phonons, so the emission peaks at 1.19 eV. That relaxation includes its change of −0.04 eV from the first supercell to the larger one in r²SCAN, since that cell changed the two charges' energies unequally. Of the first supercell's 0.31 eV, 0.06 eV is the correction for the cell's size, mostly for the ions' polarisation beyond it. The motion and its forces are only those within the cell. By the forces that set off that motion, the phonons' mean energy is 40 meV, and so the Huang–Rhys factor is 6.9. That makes the band 0.24 eV wide at half its height in the cold, and 0.31 eV at 300 K. The two states' parabolas cross 1.3 eV up, which is the classical barrier to capture without light. Any error in HSE06's gap passes into these energies.", "These numbers aren't settled, and are only for information. Counted from the valence-band top, the runs put the level (+1/0) at 0.09 eV.", "With the Fermi level at the valence-band top, the formation energy is 2.15 eV at a charge of +3. By these runs that charge is never stable, and in a larger cell the defect may not keep it.", "With the Fermi level less than 0.47 eV below the conduction-band bottom its energy is below zero, so it would form until it had pushed the Fermi level back.", "At a charge of +2, where it isn't stable, the last carriers may be the band's own, which only so small a cell holds near the defect. In GaN, two holes that spread as far over their neighbours as this one still came out about 0.2 eV too deep, or 6% of its gap, in the larger supercell. The charge 0 is stable by only 0.27 eV, which is within this method's error, so it may not be stable at all.", "The chemical potentials rest on energies at 0 K in r²SCAN, by our DFT code, of the elements, the host and any competing phases, each relaxed within its symmetry and searched for lower magnetic states in small cells. Those phases were picked from lists of known and predicted crystals by earlier calculations and learned potentials' estimates, so one may have been missed. Unmeasured cells that seem to be only the host with a little of the guest weren't counted."], "on HSE06": ["Our DFT code then relaxed the perfect cell and six of the defect's structures in HSE06, on the same lattice. The perfect cell's atoms hardly moved. The valence-band top is the perfect cell's highest level, moved by HSE06's step from its k-point to the true top, and the gap of 2.1 eV is HSE06's by our DFT code.", "At each structure's end our DFT code searched for a lower electronic state, with the net spin free. The atoms were held in that search, so it can miss a state that is lower only once they have moved. For the states that count it found none more than 0.03 eV lower.", "With r²SCAN, VASP also relaxed the states that are stable or nearly so in a larger supercell, of 128 atoms whose images lie 16.1 Å apart, and corrected them likewise. That changed their energies by +0.03 eV at +1, +0.13 eV at 0 and −0.01 eV at −1. HSE06 wasn't run in that cell, and its energies at those charges are given the same changes. A still larger cell might move a level by up to as much again, either way. Any other charge takes the change of the nearest one that was repeated without a trapped carrier. Where its own hole is spread and not trapped, that state takes the change of the one without it.", "As the Fermi level rises through the gap, the defect's charge goes from +1 to 0, then −1. (+1/0) lies 0.08 eV above the valence-band top and 2.00 eV below the conduction-band bottom. (0/−1) lies 0.45 eV above the valence-band top and 1.64 eV below the conduction-band bottom.", "Counting from the valence-band top, the study from r²SCAN's energies, in the same gap, has (+1/0) unsettled at 0.09 eV; (0/−1) at 0.63 eV. That study's energy at a charge of 0 isn't plain r²SCAN's, whose self-interaction tends to spread a carrier. The trapped hole's energy is taken from its orbital, as calculated in the same structure without that carrier.", "At a charge of −1, it has 4 Al at 2.41 Å, where As had 4 Al at 2.46 Å. At a charge of 0, with one unpaired electron and 32% of the atoms' spin on one Ge, it has 4 Al at 2.44 to 2.53 Å, where As had 4 Al at 2.46 Å. At a charge of +1, with two unpaired electrons and 34% of the atoms' spin on one Ge, it has 4 Al at 2.48 to 2.61 Å, where As had 4 Al at 2.46 Å.", "The defect's own relaxation in HSE06 gained 0.20 eV at +3, 0.08 eV at +2, 0.04 eV at +1, 0.02 eV at 0 and 0.00 eV at −1. With self-interaction taken out, the study in r²SCAN traps a hole 0.63 eV from the valence-band top, at a charge of 0. Methods can differ by half an eV or more on such a carrier, even on one structure.", "At a charge of 0 the defect can capture an electron from the conduction-band bottom, which frees 1.64 eV. The atoms then move, by 1.9 amu^½ Å in mass-weighted distance, and give 0.34 eV to phonons, so the emission peaks at 1.31 eV. Of that relaxation, 0.06 eV is the correction for the cell's size, mostly for the ions' polarisation beyond it. The motion and its forces are only those within the cell. By the forces that set off that motion, the phonons' mean energy is 40 meV, and so the Huang–Rhys factor is 8.5. That makes the band 0.27 eV wide at half its height in the cold, and 0.34 eV at 300 K. The two states' parabolas cross 1.3 eV up, which is the classical barrier to capture without light. Any error in HSE06's gap passes into these energies. Stiff modes rule the phonons' mean energy, so the Huang–Rhys factor is a lower bound. This hybrid's light, as it's calculated here, wasn't checked against measurement.", "The level (+1/0) lies so near the valence-band top that the charge +1 may not be stable."], "on DD-RSH-CAM": ["Our DFT code then relaxed the perfect cell and six of the defect's structures in DD-RSH-CAM, on the same lattice. The perfect cell's atoms hardly moved. The valence-band top is the perfect cell's highest level, moved by DD-RSH-CAM's step from its k-point to the true top, and the gap of 2.2 eV is DD-RSH-CAM's by our DFT code. DD-RSH-CAM's share of exact exchange falls from 100% at short range to 12% at long range, which is the inverse of the crystal's electronic permittivity, and is half way between at 0.4 Å.", "At each structure's end our DFT code searched for a lower electronic state, with the net spin free. The atoms were held in that search, so it can miss a state that is lower only once they have moved. At a charge of +1 that search, which begins afresh, ended 0.04 eV higher, so it says little of the state that counts.", "With r²SCAN, VASP also relaxed the states that are stable or nearly so in a larger supercell, of 128 atoms whose images lie 16.1 Å apart, and corrected them likewise. That changed their energies by +0.03 eV at +1, +0.13 eV at 0 and −0.01 eV at −1. DD-RSH-CAM wasn't run in that cell, and its energies at those charges are given the same changes. A still larger cell might move a level by up to as much again, either way. Any other charge takes the change of the nearest one that was repeated without a trapped carrier. Where its own hole is spread and not trapped, that state takes the change of the one without it.", "As the Fermi level rises through the gap, the defect's charge goes from +1 to 0, then −1. (+1/0) lies 0.19 eV above the valence-band top and 2.04 eV below the conduction-band bottom. (0/−1) lies 0.56 eV above the valence-band top and 1.68 eV below the conduction-band bottom.", "Counting from the valence-band top, the study from r²SCAN's energies, in HSE06's gap of 2.1 eV, has (+1/0) unsettled at 0.09 eV; (0/−1) at 0.63 eV. That puts (0/−1) 1.46 eV below HSE06's conduction-band bottom. That study's energy at a charge of 0 isn't plain r²SCAN's, whose self-interaction tends to spread a carrier. The trapped hole's energy is taken from its orbital, as calculated in the same structure without that carrier.", "At a charge of −1, it has 4 Al at 2.41 Å, where As had 4 Al at 2.46 Å. At a charge of 0, with one unpaired electron and 32% of the atoms' spin on one Ge, it has 4 Al at 2.44 to 2.53 Å, where As had 4 Al at 2.46 Å. At a charge of +1, with two unpaired electrons and 33% of the atoms' spin on one Ge, it has 4 Al at 2.48 to 2.61 Å, where As had 4 Al at 2.46 Å.", "The defect's own relaxation in DD-RSH-CAM gained 0.17 eV at +3, 0.07 eV at +2, 0.04 eV at +1, 0.02 eV at 0 and 0.00 eV at −1. With self-interaction taken out, the study in r²SCAN traps a hole 0.63 eV from the valence-band top, at a charge of 0. Methods can differ by half an eV or more on such a carrier, even on one structure.", "At a charge of 0 the defect can capture an electron from the conduction-band bottom, which frees 1.68 eV. The atoms then move, by 1.9 amu^½ Å in mass-weighted distance, and give 0.33 eV to phonons, so the emission peaks at 1.35 eV. Of that relaxation, 0.06 eV is the correction for the cell's size, mostly for the ions' polarisation beyond it. The motion and its forces are only those within the cell. By the forces that set off that motion, the phonons' mean energy is 40 meV, and so the Huang–Rhys factor is 8.3. That makes the band 0.27 eV wide at half its height in the cold, and 0.34 eV at 300 K. The two states' parabolas cross 1.4 eV up, which is the classical barrier to capture without light. Any error in DD-RSH-CAM's gap passes into these energies. Stiff modes rule the phonons' mean energy, so the Huang–Rhys factor is a lower bound. This hybrid's light, as it's calculated here, wasn't checked against measurement."]}, "run_times": ["HSE06 single point, with a search for lower states, in our DFT code, 2 runs (54 atoms): 46 to 133 s each on 8 vCPUs (AMD EPYC).", "HSE06 relaxation, with a search for lower states, in our DFT code, 7 runs (54 atoms): 56 to 1,469 s each on 8 vCPUs (AMD EPYC, Intel Xeon).", "HSE06 band edges of the host in our DFT code (2 atoms): 4 s on 16 vCPUs (AMD EPYC).", "DD-RSH-CAM single point, with a search for lower states, in our DFT code, 2 runs (54 atoms): 58 to 137 s each on 8 vCPUs (AMD EPYC).", "DD-RSH-CAM relaxation, with a search for lower states, in our DFT code, 7 runs (54 atoms): 70 to 1,171 s each on 8 vCPUs (AMD EPYC, Intel Xeon).", "DD-RSH-CAM band edges of the host in our DFT code (2 atoms): 8 s on 16 vCPUs (AMD EPYC).", "HSE06 single point of a reference in our DFT code, 2 runs (2 atoms): 16 to 28 s each on 8 vCPUs (AMD EPYC).", "r²SCAN single point, with a search for lower states, in our DFT code, 4 runs (54 atoms): 31 to 216 s each on 8 vCPUs (AMD EPYC, Intel Xeon).", "r²SCAN single point of a reference in our DFT code, 2 runs (2 atoms): 4 to 5 s each on 8 vCPUs (AMD EPYC)."]}